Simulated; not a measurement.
{"formula": "ZrCoIn", "space_group": "Pmma", "property": "orbital make-up of the electronic states", "method": {"name": "r²SCAN, with Löwdin's projections of the states", "program": "our DFT code", "known_error": "In our tests on 61 crystals, our DFT code and VASP agreed within 0.05 eV on a centre and 1 point on a share nine times in ten, but another choice of orbitals often changes a share by 10 to 60% of itself, and typically moves a centre by 0.1 eV, or by 0.3 for an early metal's d and 0.7 for a metal's p."}, "notes": ["Our DFT code projects the states on free atoms' orbitals, made orthogonal by Löwdin's method, and our own script averages over energy, so counts and shares are approximate.", "A shell's centre is the mean energy of the middle 80% of its filled states, over all its element's atoms, and its marks are the means around their 10% and 90% points. Its count includes its share of the bonds, so a formally empty shell has one too.", "Energies are from the Fermi level, and states are counted down to −12 eV, or −17 for Zr 4d, In 5s and In 5p. A shell may have gaps between its marks, so its centre is a mean and needn't be a level. Weight in a distant band can pull a mark far out, and the centre too.", "Densities of states are of both spins, and are converged to about 5%, except beside narrow peaks and in dips. Those at the Fermi level are averaged over about 0.1 eV, so beside a steep edge they take in its tail.", "The rest of the states lies in shells that aren't named, such as most elements' outer s, or in no orbital, as between the atoms. Most metals' empty p shells aren't projected on, so their neighbours' counts and shares take in part of that weight.", "These states are calculated without spin–orbit coupling, which would split In 5p.", "The remaining notes are on the crystal's structure and ground state.", "r²SCAN puts the magnetic metals Cr, Fe and Co too low in energy beside many of their compounds, so one that has been made can seem unstable, most of all where that element is among its competing phases.", "r²SCAN can give a metal moments that are too large, or that the real one lacks, and can choose the wrong order."], "caution": "The crystal's structure or ground state is in some doubt; see the notes after the results.", "structure": {"cell": {"a": 13.002, "b": 3.306, "c": 7.487}, "sites": [["Zr", "2e", 0.25, 0, 0.1731], ["Zr", "4i", 0.0505, 0, 0.7964], ["Co", "2e", 0.25, 0, 0.5554], ["Co", "4j", 0.0924, 0.5, 0.07], ["In", "2f", 0.25, 0.5, 0.8297], ["In", "4j", 0.1095, 0.5, 0.4337]], "relaxed_in": "r²SCAN", "starting_structure": "a calculated one from the Alexandria database"}, "values": {"filled_shells": {"Zr 4d": {"electrons_per_atom": 3.1, "centre_eV": -2.03, "lower_mark_eV": -4.6, "upper_mark_eV": -0.4}, "Co 3d": {"electrons_per_atom": 7.8, "centre_eV": -1.83, "lower_mark_eV": -3.1, "upper_mark_eV": -0.6}, "In 5s": {"electrons_per_atom": 1.1, "centre_eV": -6.11, "lower_mark_eV": -8.3, "upper_mark_eV": -2.6}, "In 5p": {"electrons_per_atom": 2.4, "centre_eV": -2.8, "lower_mark_eV": -6.4, "upper_mark_eV": -0.6}}, "states_at_the_fermi_level_per_eV_per_atom": 0.53, "mean_states_per_eV_per_atom_in_ranges_from_the_fermi_level": {"−1.5 to 0 eV": 1.16, "−0.3 to 0 eV": 0.7, "0 to 0.3 eV": 0.39, "0 to 1.5 eV": 0.53}, "shares_at_the_fermi_level_percent": {"Co 3d": 42, "Zr 4d": 31, "In 5p": 18, "In 5s": 1, "the rest": 8}, "states_at_the_fermi_level_per_eV_per_atom_of_its_element": {"Zr 4d": 0.49, "Co 3d": 0.67, "In 5s": 0.018, "In 5p": 0.29}}, "ground_state": {"method": "r²SCAN", "program": "our DFT code", "energy_above_hull_meV_per_atom": 50, "magnetic_order": "antiferromagnetic", "kind_of_order_is_decided_in_this_method": false}, "notes_on_the_results": {"notes": ["Within 1.5 eV of the Fermi level the density of states, per eV and atom and averaged over about 0.1 eV, is highest (1.51) at −1.45 eV. Within 1.5 eV of the Fermi level it is lowest (0.31) at +0.45 eV.", "The remaining notes are on the crystal's structure and ground state.", "Learned potentials relaxed some other structures of this formula and put them higher, and DFT didn't calculate them, so one may still be lower.", "The magnetic order is undecided, since the lowest states are too close to rank with confidence."]}, "run_times": {"this_property": ["Our DFT code, r²SCAN single point with density of states (36 atoms, 99 k-points, 500-point k-mesh for the density of states, spin-polarised): 5.2 min on 16 vCPUs (AMD EPYC)."]}}